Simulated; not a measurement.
{"formula": "Sc2TiPd5", "space_group": "Pbam", "property": "electric field gradients and quadrupole couplings", "method": {"name": "r²SCAN", "program": "our DFT code", "known_error": "In our tests on 74 crystals, 83 quadrupole couplings of various elements lay typically 10% from the measured ones, and within 25% four times in five, though small ones can be far off."}, "notes": ["The gradients are for atoms at rest. Vzz is the tensor's principal value of largest size. A coupling is the size of eQVzz/h, for the isotope's tabulated quadrupole moment Q (Stone, IAEA, INDC(NDS)-0833, 2021). A site's number counts its element's sites in the structure's order."], "caution": "Some of these results are doubtful; see the notes after them.", "structure": {"cell": {"a": 5.558, "b": 10.914, "c": 4.281}, "sites": [["Sc", "4g", 0.1641, 0.3558, 0], ["Ti", "2b", 0, 0, 0.5], ["Pd", "2d", 0, 0.5, 0.5], ["Pd", "4g", 0.1733, 0.1031, 0], ["Pd", "4h", 0.094, 0.7557, 0.5]], "relaxed_in": "r²SCAN", "starting_structure": "a guess, made by putting other elements into another crystal's structure, and relaxing or resizing it with learned potentials"}, "values": {"sites": {"Sc": {"Vzz_1e21_V_per_m2": -0.32, "asymmetry": 0.13, "Vzz_axis": "at 43° to its shortest bond (to Pd)", "isotope": "45Sc", "quadrupole_coupling_size_MHz": 1.71, "highest_NQR_line_MHz": 0.365}, "Ti": {"Vzz_1e21_V_per_m2": -3.7, "asymmetry": 0.63, "isotope": "49Ti", "quadrupole_coupling_size_MHz": 22.1, "highest_NQR_line_MHz": 4.54}, "Pd1": {"Vzz_1e21_V_per_m2": -8.41, "asymmetry": 0.03, "isotope": "105Pd", "quadrupole_coupling_size_MHz": 134, "highest_NQR_line_MHz": 40.3}, "Pd2": {"Vzz_1e21_V_per_m2": -3.96, "asymmetry": 0.43, "isotope": "105Pd", "quadrupole_coupling_size_MHz": 63.2, "highest_NQR_line_MHz": 18.3}, "Pd3": {"Vzz_1e21_V_per_m2": 7.38, "asymmetry": 1.0, "isotope": "105Pd", "quadrupole_coupling_size_MHz": 118, "highest_NQR_line_MHz": 31.2}}}, "ground_state": {"method": "r²SCAN", "program": "our DFT code", "energy_above_hull_meV_per_atom": 7, "magnetic_order": "none"}, "notes_on_the_results": {"notes": ["Among the atoms of Sc, Vzz lies along 2 different directions.", "The gradient at Pd1, Pd2 and Pd3 is what is left of large parts that cancel. In our repeats of gradients over 0.3 × 10²¹ V/m² that passed our other checks, our DFT code's and VASP's sizes differed by over a quarter at 3 of 36 sites of Pd and 12 of 55 of Pt.", "At Ti, Pd1, Pd2 and Pd3, a coarser mesh of k-points may change the gradient by up to a quarter, or by 0.04 × 10²¹ V/m² where it is small.", "Where the asymmetry is near 1, Vzz's sign and axis say little."]}, "run_times": {"this_property": ["Our DFT code, r²SCAN single point with electric field gradients, 2 runs (16 atoms): 10 s (378 k-points) and 26 s (704 k-points) on 16 vCPUs (AMD EPYC)."]}}